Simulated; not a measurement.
{"material": "amorphous Ge₄₄Si₂₂Se₃₄", "family": "infrared chalcogenide glasses", "design": {"base": "Ge", "second": "Se", "second_percent": 34, "third": "Si", "third_percent": 22, "fourth": null, "fourth_percent": 0}, "nominal_atomic_percent": {"Ge": 44.0, "Se": 34.0, "Si": 22.0}, "method": "One cell of this glass, which learned potentials quenched from the melt and DFT then relaxed. One cell's values scatter about the glass's. The melts were cooled under a load, which was chosen to bring six trial glasses near their measured densities. So fast a quench leaves more disorder than a real glass has, and the composition may really crystallise or unmix. VASP then calculated the cells in r²SCAN+rVV10 at one k-point, without spin. A cell counts as relaxed if no force is over 0.15 eV/Å. A learned potential proposes how the ions follow a strain or a field, and directions in which it slides are pinned. That can leave one cell's modulus a fifth too high. The moduli are Voigt's averages, an upper bound. Neighbours are counted within 0.4 Å of the sum of their covalent radii but not across four-membered rings, and their means are over the atoms. The mean bond length averages each kind of bond's median. The formation energy is from the elements' crystals and molecules, whose runs had their own cutoff and k-meshes, with no correction. The electrons' responses are plain r²SCAN's. The spectrum is of independent electrons on a finer mesh, with the empty bands raised by HSE06's shift. Tauc's line is fitted where α is 100,000 to 400,000 per cm. The index is at 1550 nm, from that spectrum alone. The index leaves out the defects' absorption, below the Tauc gap or under 0.25 eV in r²SCAN. A nearly gapless cell's index can be a fifth from the others'.", "check_against_measurements": {"summary": "Against measurements on chalcogenide films and glasses, this method's mean error, and its root-mean-square error in a change, were: density 3% low and 4% (32 cases, and 1 with no value); Young's modulus 14% low and 20% (32 cases); index 7% high and 11% (18 cases); dielectric constant κ 4% high and 24% (8 cases, and 2 with no value); Tauc gap 22% low and 29% (27 cases). Over amorphous materials of all sorts, they were 1% high and 2% for 50 bond lengths, and 1% high and 13% for 53 coordination numbers. Between like materials the Tauc gap did no better than predicting no change. There were too few cases to judge dielectric constant κ. No formation energy or thermal conductivity was compared.", "properties": {"density": {"bar": "met", "least_change_taken_as_resolved": "10%"}, "Young's modulus": {"bar": "missed, with an error in a change of 20%, against a bar of 13% and 44% for predicting no change", "least_change_taken_as_resolved": "22%"}, "refractive index": {"bar": "missed, with an error in a change of 11%, against a bar of 3.5% and 22% for predicting no change", "least_change_taken_as_resolved": "13%"}, "mean bond length": {"bar": "missed, with an error in a change of 2.7% among films, against a bar of 2% and 22% for predicting no change", "least_change_taken_as_resolved": "4%"}, "mean coordination number": {"bar": "missed, with an error in a change of 13% (15% among films), against a bar of 10% and 69% for predicting no change", "least_change_taken_as_resolved": "17%"}}, "failed": {"Tauc gap, between like materials": "an error in a change of 29%, against a bar of 9% and 24% for predicting no change"}}, "atoms_in_the_cell": {"Ge": 44, "Se": 34, "Si": 22}, "density_g_per_cm3": 4.426, "youngs_modulus_gpa": 52.315, "mean_coordination": 3.36, "mean_bond_length_angstrom": 2.429, "formation_energy_ev_per_atom": -0.041, "bulk_modulus_gpa": 36.118, "shear_modulus_gpa": 20.783, "failures": [], "structure_from_the_learned_potential": {"cubic_cell_side_angstrom": 13.48, "positions_angstrom": {"Ge": [[6.35, 8.544, 2.337], [2.552, 10.658, 0.909], [10.854, 7.688, 5.532], [2.673, 12.72, 5.248], [0.285, 5.038, 11.809], [13.123, 12.446, 12.079], [6.916, 12.533, 2.243], [1.716, 11.069, 12.106], [9.2, 11.183, 12.691], [10.178, 2.323, 9.736], [1.543, 5.749, 8.281], [13.285, 1.106, 10.675], [12.811, 5.437, 9.439], [6.757, 1.587, 2.2], [10.29, 13.102, 0.448], [10.983, 3.129, 6.052], [11.183, 6.955, 10.484], [10.043, 5.254, 11.96], [2.318, 1.111, 10.296], [3.736, 13.456, 7.537], [7.521, 2.021, 7.066], [9.652, 1.956, 0.091], [4.281, 2.581, 10.757], [10.473, 5.669, 0.888], [2.784, 2.635, 1.127], [3.3, 12.191, 10.557], [10.963, 4.128, 8.28], [6.304, 1.201, 11.06], [11.846, 10.604, 8.925], [4.237, 8.346, 9.258], [7.744, 2.522, 9.555], [3.166, 6.28, 2.819], [3.225, 10.527, 8.713], [4.405, 3.86, 7.007], [8.391, 6.981, 1.509], [1.009, 7.116, 1.672], [6.627, 11.612, 13.243], [12.648, 6.539, 0.073], [6.958, 10.928, 9.148], [11.382, 10.751, 11.402], [8.851, 5.657, 8.215], [5.772, 12.292, 10.95], [12.384, 8.541, 12.006], [7.219, 1.978, 13.243]], "Se": [[9.508, 12.812, 2.738], [5.958, 9.154, 10.623], [13.083, 2.808, 12.621], [4.105, 8.374, 3.86], [4.991, 9.89, 0.567], [2.087, 7.241, 6.384], [7.98, 13.27, 6.403], [1.418, 0.293, 3.447], [4.498, 12.102, 3.715], [11.342, 9.726, 4.099], [13.123, 8.84, 7.878], [7.43, 10.358, 3.726], [10.179, 13.429, 9.519], [10.21, 10.888, 7.211], [1.339, 10.732, 5.332], [5.216, 1.721, 6.284], [10.002, 9.598, 0.844], [1.467, 1.753, 7.94], [12.593, 12.788, 0.905], [9.548, 7.812, 8.952], [1.329, 3.69, 4.849], [3.543, 0.434, 0.324], [8.536, 7.248, 4.622], [12.22, 6.256, 3.867], [0.021, 12.302, 8.557], [11.642, 0.803, 6.056], [4.568, 2.556, 2.945], [1.157, 8.918, 11.146], [3.097, 7.123, 0.246], [5.084, 11.235, 7.327], [7.57, 7.572, 12.725], [5.759, 7.942, 7.437], [12.286, 2.671, 2.711], [0.902, 9.45, 2.138]], "Si": [[2.021, 3.752, 7.034], [7.66, 5.476, 11.853], [5.547, 5.262, 5.476], [4.101, 3.751, 12.824], [5.144, 4.804, 3.219], [1.132, 10.546, 7.562], [4.849, 4.443, 9.286], [7.883, 5.566, 5.992], [10.853, 3.016, 11.878], [6.39, 4.201, 13.324], [7.07, 4.986, 1.947], [2.924, 12.681, 2.145], [7.121, 4.835, 9.682], [8.279, 3.279, 3.089], [4.33, 7.188, 5.874], [3.338, 6.152, 9.885], [12.533, 4.11, 4.493], [8.661, 3.449, 5.407], [9.622, 10.46, 2.896], [10.076, 13.134, 7.265], [10.293, 3.438, 1.873], [2.727, 5.483, 12.09]]}}, "structure_relaxed_by_dft": {"cubic_cell_side_angstrom": 13.459, "positions_angstrom": {"Ge": [[6.132, 8.532, 2.304], [2.351, 10.705, 1.025], [10.771, 7.734, 5.572], [2.618, 12.715, 5.258], [0.32, 5.025, 11.811], [13.187, 12.496, 11.973], [7.081, 12.302, 1.764], [1.77, 11.117, 12.113], [9.244, 11.232, 12.43], [10.251, 2.305, 9.782], [1.571, 5.765, 8.331], [13.266, 1.204, 10.578], [12.81, 5.438, 9.45], [6.727, 1.341, 2.345], [10.346, 13.072, 0.371], [10.935, 3.137, 6.043], [11.219, 6.979, 10.494], [10.076, 5.275, 12.009], [2.328, 1.155, 10.279], [3.726, 13.388, 7.549], [7.511, 2.008, 7.134], [9.627, 1.94, 0.132], [4.314, 2.572, 10.767], [10.455, 5.718, 1.001], [2.722, 2.759, 1.188], [3.333, 12.235, 10.517], [10.973, 4.114, 8.294], [6.326, 1.184, 11.123], [11.86, 10.586, 8.949], [4.269, 8.39, 9.384], [7.796, 2.483, 9.629], [3.18, 6.242, 2.738], [3.224, 10.513, 8.698], [4.404, 3.874, 7.014], [8.356, 7.113, 1.615], [1.053, 7.108, 1.643], [6.548, 10.691, 12.469], [12.632, 6.529, 0.085], [6.941, 11.12, 8.844], [11.499, 10.756, 11.425], [8.873, 5.635, 8.224], [5.78, 12.328, 10.741], [12.48, 8.538, 12.008], [7.179, 1.869, 13.356]], "Se": [[9.522, 12.792, 2.66], [6.336, 9.079, 10.403], [13.119, 2.783, 12.634], [3.935, 8.37, 3.879], [4.707, 10.106, 0.772], [2.049, 7.181, 6.363], [7.977, 13.248, 6.404], [1.233, 0.324, 3.548], [4.428, 12.323, 3.67], [11.24, 9.675, 4.022], [13.116, 8.775, 7.945], [7.338, 10.447, 3.556], [10.143, 13.376, 9.516], [10.274, 10.847, 7.174], [1.346, 10.656, 5.306], [5.223, 1.705, 6.327], [10.063, 9.664, 0.702], [1.532, 1.729, 7.89], [12.669, 12.913, 0.832], [9.524, 7.812, 9.017], [1.302, 3.67, 4.883], [3.266, 0.497, 0.321], [8.403, 7.397, 4.782], [12.129, 6.236, 3.871], [0.07, 12.248, 8.504], [11.623, 0.808, 6.038], [4.518, 2.503, 2.988], [1.296, 8.912, 11.212], [3.172, 7.167, 0.247], [5.014, 11.107, 7.149], [7.535, 7.483, 12.75], [5.712, 7.851, 7.501], [12.28, 2.667, 2.7], [0.644, 9.402, 2.078]], "Si": [[2.025, 3.77, 7.06], [7.678, 5.389, 11.873], [5.539, 5.267, 5.481], [4.124, 3.746, 12.845], [5.147, 4.733, 3.24], [1.142, 10.46, 7.525], [4.878, 4.451, 9.295], [7.872, 5.575, 6.002], [10.865, 3.03, 11.923], [6.428, 4.123, 13.366], [7.068, 5.014, 1.985], [2.73, 12.753, 2.197], [7.158, 4.804, 9.697], [8.178, 3.182, 3.102], [4.286, 7.174, 5.882], [3.382, 6.169, 9.933], [12.504, 4.103, 4.482], [8.6, 3.424, 5.419], [9.562, 10.432, 2.765], [10.085, 13.093, 7.255], [10.252, 3.434, 1.914], [2.757, 5.482, 12.119]]}}, "run_times": ["melt and quench on a learned NEP in LAMMPS, and an anneal on PET-MAD-S 1.6, 6 runs (100 atoms): 784 to 1,243 s each on 4 vCPUs (AMD EPYC, Intel Xeon).", "r²SCAN+rVV10 relaxation in VASP, 6 runs (100 atoms): 334 to 935 s each on 16 vCPUs (AMD EPYC, Intel Xeon).", "r²SCAN response to a field in VASP, 4 runs (100 atoms): 1,103 to 1,604 s each on 16 vCPUs (AMD EPYC, Intel Xeon).", "r²SCAN+rVV10 force constants in VASP, 4 runs (100 atoms): 393 to 729 s each on 16 vCPUs (AMD EPYC).", "r²SCAN+rVV10 elastic constants in VASP, 6 runs (100 atoms): 607 to 895 s each on 16 vCPUs (AMD EPYC).", "HSE06 levels in VASP, 4 runs (100 atoms): 109 to 191 s each on 16 vCPUs (AMD EPYC).", "r²SCAN optical spectrum in VASP, 4 runs (100 atoms): 311 to 682 s each on 16 vCPUs (AMD EPYC, Intel Xeon)."]}